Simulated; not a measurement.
{"formula": "W2C", "space_group": "Pbcn", "property": "Bader charges", "method": {"name": "r²SCAN, with Bader's analysis of the density", "program": "our DFT code", "known_error": "In our tests on over 100 crystals, our DFT code's and VASP's mean charges of an element differed by 0.01 e in the median, and by about 0.3 e at most, in perchlorates, where our DFT code's match a calculation with all the electrons."}, "notes": ["A Bader charge is not an oxidation state: in a salt it's usually smaller, and in an alloy it also counts how the atoms share the space.", "Our own script averages the atoms' charges, and gives any maximum of the density on a bond between two like atoms of a non-metal or metalloid to those atoms.", "Electrons between the atoms, as in an electride, count as an atom's unless the density has a maximum there.", "The values leave out spin–orbit coupling."], "structure": {"cell": {"a": 4.717, "b": 6.081, "c": 5.205}, "sites": [["W", "8d", 0.2443, 0.1236, 0.081], ["C", "4c", 0, 0.379, 0.25]], "relaxed_in": "r²SCAN", "starting_structure": "a calculated one from the Materials Project"}, "values": {"mean_charges_e": {"W": 0.88, "C": -1.76}, "mean_basin_volumes_Å3": {"W": 14.1, "C": 9.1}}, "ground_state": {"method": "r²SCAN", "program": "our DFT code", "energy_above_hull_meV_per_atom": 110, "magnetic_order": "none"}, "run_times": {"this_property": ["Our DFT code, r²SCAN single point with Bader charges (12 atoms, 588 k-points): 48 s on 4 vCPUs (AMD EPYC)."]}}